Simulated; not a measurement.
{"fragment": "Al(CH3)2Cl", "formula": "AlC2H6Cl", "covered_by": "I*, 8 in the cell, or 5.7 a nm²", "face": "Al₃Ta(110)", "about": "Part of a network of reactions for the thermal atomic layer deposition of Al3Ta on itself. The slab was cut from the crystal at rev-vdW-DF2's lattice (a = 3.846, c = 8.550 Å), and is 8.1 Å thick, with its lowest 57% of atoms held and Al outermost. In rev-vdW-DF2 it had the lowest surface energy of 23 endings of 9 low-index faces that aren't polar, each in its smallest cell, at chemical potentials midway between those of the film's equilibria with its two neighbouring solids. In rev-vdW-DF2's tests of this slab with Cl, CO and an adatom, a finer k-mesh than the energies' moved an energy of adsorption by up to 0.01 eV (0.7%), a wider cell (where the site was the same) by 0.01 eV (0.6%), and more held layers by 0.04 eV (2.3%), where the percentages are of those energies' mean size.", "method": "Plane-wave PAW DFT in our DFT code. rev-vdW-DF2 made the structures and vibrations, from starts that learned potentials proposed, and r²SCAN+rVV10, optB88-vdW and RPBE are single points on those structures. optB88-vdW is close kin to rev-vdW-DF2, so their agreement shows little. RPBE has no dispersion, so it binds large fragments too weakly, to the slab and to each other. A star marks what is adsorbed. Energies are electronic, with no zero-point energy unless they say so. PET-MAD ran with D3 dispersion. The slab is Al66Ta18, with its lowest 48 atoms held, in a cell of 1.40 nm² by 27.5 Å, with a dipole correction. Its k-mesh is 2×2 shifted for structures and 3×3 for energies, which are extrapolated from a Gaussian smearing of 0.2 eV. Each energy had a search for lower electronic states. rev-vdW-DF2's also tested for a magnet, and the other methods have spin only where it found one. In a bond or a structure the slab's atoms are marked (s) and the layer's (l), and z is from the slab's highest atom under the layer alone. Atoms count as bonded within 1.22 times the sum of their covalent radii plus 0.1 Å, and hollows of different stacking aren't told apart. Wavenumbers are with the slab held still, so by the reduced mass the stretch of a bond to one of its atoms is too low, by up to about half where that atom is much the lighter. The layer is held still too, so the stretch of a heavy atom's bond to one of its light atoms can be several times too low. The layer's copies are spectators, and whatever the equation names is added to them. Every structure has that same count, which stay whole on the slab but are arranged anew, and its energy is taken against the layer alone, as its own search arranged it, which needn't be the lowest way. What is added can squeeze the spectators into the rest of a small cell, which can cost more than on a wide face at this coverage. Only a metal atom that is added, bare or in a complex, may bond to spectators, and not if one of its ligands is their like. Any other bond to one counts as another species, and so as another step. Whether such a layer would form, or last at a process's temperature, isn't tested here.", "the_layer_alone_in_rev-vdW-DF2": {"copies_by_their_bonds": {"I to 2 Al": 4, "I to 2 Al and 1 Ta": 2, "I to 1 Al": 2}}, "known_errors": ["Against 9 binding energies of H, O and small molecules on Ru, Rh and Ir, derived from measurements, the mean absolute error was 0.33 eV (29% of the mean size) in rev-vdW-DF2, 0.49 (43%) in r²SCAN+rVV10, 0.33 (29%) in optB88-vdW and 0.29 (25%) in RPBE. In rev-vdW-DF2, all of them were too strong. RPBE's error is mostly that of NH₃ and two alkanes, which it binds too weakly or not at all. In rev-vdW-DF2, 7 differences between them of over 0.2 eV (0.61 on average) were 25% off, and 100% had the right sign. So rev-vdW-DF2 missed our pass mark (0.2 eV and 25%, with differences under 50% off and 85% right in sign). Trends between faces are barely tested. No measured case had a halogen, a precursor or a large ligand, or was on Mo or a compound.", "In all 26 whole reactions that were checked against tabulated enthalpies (of metal halides, carbonyls and RuO₄), all four methods put the way from the gaseous precursor to the film too far uphill, by a mean 1.6 to 1.9 eV a molecule (47% to 57% of the mean size). Their spread doesn't show this error, and how it's shared among the steps is unknown.", "That check is of clean faces. Among spectators only two values were checked, water's binding among O on Ru and CO's barrier to burning among O on Rh (with 0.44 of a layer, against the measured 0.5), and the mean absolute error was 0.18 eV (20% of the mean size) in rev-vdW-DF2, 0.33 (37%) in r²SCAN+rVV10, 0.18 (21%) in optB88-vdW and 0.27 (30%) in RPBE. These are too few for a pass.", "A lower arrangement may exist. A fragment that is no step's reactant has seldom had such a start.", "Of 161 random states and tops on covered faces, a search twice as long from another seed found one lower by over 0.1 eV for 29 (18%), by 1.12 eV at most, and only a higher one for 25. It found one for 1 of the 2 that had none.", "In 14 random cases with no spin in the narrower cells, VASP's r²SCAN+rVV10 gave the saddles' heights over their two ends within 0.008 eV of this program's on average (1.0% of their mean size), and 0.04 eV at worst."], "search": "The learned potential PET-MAD relaxed 56 starts, and then 48 changes to the lowest. The starts brought the free molecule down onto the layer or into a hole in it, or took its poses from the clean face, so a lower form may lie behind a barrier. Some were set aside, as one of the slab's atoms left its site (4 starts); it broke up (2 starts); a spectator rose out of contact with the slab (1 start). Another learned potential relaxed the lowest again. DFT relaxed 7 of the proposed structures. The given state is from one that was taken from the path of a step.", "reaction": "Al(CH3)2Cl(g) → Al(CH3)2Cl*", "its_energy_eV": {"covered": {"r²SCAN+rVV10": -0.86, "optB88-vdW": -0.92, "RPBE": 0.22, "signs": "differ, but only by RPBE's"}, "clean": {"rev-vdW-DF2": -1.51, "r²SCAN+rVV10": -1.69, "optB88-vdW": -1.48, "RPBE": -0.62}}, "rise_from_the_clean_face_eV": {"r²SCAN+rVV10": 0.84, "optB88-vdW": 0.56, "RPBE": 0.84, "signs": "agree"}, "in_rev-vdW-DF2": {"bonded": "Cl to 1 Al; Al to a spectator's I", "bonded_on_the_clean_face": "Al to 3 Al and 1 Ta; C to 1 Al; Cl to 1 Al", "bonds_to_the_slab_Å": {"Cl10–Al(s)": [2.39]}, "own_bonds_Å": {"Al1–C2": 1.95, "Al1–C6": 1.96, "Al1–Cl10": 2.31}, "bader_charge_e": -0.11, "bader_charges_e": {"Al1": 2.24, "C2": -0.72, "C6": -0.72, "Cl10": -0.89}, "work_function_eV": {"the_layer_alone": 4.83, "with_it": 4.78}, "to_the_nearest_spectators_Å": ["Al1–I(l) 2.68", "H9–I(l) 3.30", "H3–I(l) 3.33"], "structure_Å": "Al1 0.00 0.00 4.07; C2 -0.17 -1.75 4.91; H3 -0.54 -2.52 4.21; H4 -0.88 -1.71 5.76; H5 0.80 -2.10 5.31; C6 0.59 1.64 4.96; H7 1.58 1.49 5.41; H8 -0.10 1.92 5.77; H9 0.65 2.49 4.27; Cl10 1.33 -0.20 2.19; Al(s) 0.79 -0.06 -0.13; I(l) -2.22 0.52 2.65; I(l) -1.32 4.51 2.56; I(l) -2.99 -3.71 2.30"}, "notes": ["Al(CH3)2Cl* is bound differently on the clean face (Al to 3 Al and 1 Ta; C to 1 Al; Cl to 1 Al), so the two faces' values are of unlike states."], "doubts": ["Some of these results are doubtful; see the notes after them."], "notes_on_the_results": {"doubts": ["Al(CH3)2Cl*, with the layer, moves an atom of the slab by about 1.74 Å, so it doesn't simply lie on the face as that was cut."]}, "run_times": ["a search for a fragment's layers with the learned potential PET-MAD (102 atoms): 1,970 s on 16 vCPUs (AMD EPYC).", "anneals by molecular dynamics, and relaxations with a learned potential, and not DFT (92 atoms): 148 s on one shared H100.", "relaxations with a learned potential, and not DFT, 2 runs (92 to 102 atoms): 1 to 2 s each on one shared H100.", "rev-vdW-DF2 relaxation of a slab in our DFT code, 12 runs (92 to 102 atoms): 59 to 705 s each on 16 vCPUs (AMD EPYC, Intel Xeon).", "rev-vdW-DF2 single point on a slab in our DFT code, with a search for lower electronic states, 6 runs (92 to 102 atoms): 44 to 631 s each on 16 vCPUs (AMD EPYC, Intel Xeon).", "a search for a fragment's poses with the learned potential PET-MAD (94 atoms): 876 s on 16 vCPUs (AMD EPYC).", "a search for a fragment's poses among spectators with the learned potential PET-MAD (102 atoms): 571 s on 16 vCPUs (Intel Xeon).", "r²SCAN+rVV10 single point on a slab in our DFT code, with a search for lower electronic states, 3 runs (92 to 102 atoms): 147 to 334 s each on 16 vCPUs (AMD EPYC, Intel Xeon).", "optB88-vdW single point on a slab in our DFT code, with a search for lower electronic states, 3 runs (92 to 102 atoms): 62 to 165 s each on 16 vCPUs (AMD EPYC, Intel Xeon).", "RPBE single point on a slab in our DFT code, with a search for lower electronic states, 3 runs (92 to 102 atoms): 43 to 127 s each on 16 vCPUs (AMD EPYC).", "rev-vdW-DF2 force constants of an adsorbate by finite differences in our DFT code, 2 runs (102 atoms): 556 to 847 s each on 16 vCPUs (AMD EPYC)."]}